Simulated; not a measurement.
{"formula": "ZrPtGa", "space_group": "P-62c", "property": "electron–phonon coupling and superconductivity", "method": {"name": "Harmonic phonons and their coupling to the electrons by linear response in PBEsol, with spin–orbit coupling, and then the isotropic Eliashberg equations, with an assumed μ* of 0.13, the conventional value (arXiv:cond-mat/9604124), which we take at the phonons' root mean square energy", "program": "dft", "known_error": "In our tests on 11 heavy superconductors it gave 0.4 to 3.4 times the measured transition temperatures, and typically 0.8 times."}, "notes": ["The mesh of phonons stands for a supercell 14 Å wide. The electrons' smearing of 0.4 eV, with which the phonons were calculated, can hide a weak charge-density wave. For the sums over the Fermi surface, the phonons and their coupling were interpolated onto a much denser mesh.", "The anisotropic transition temperature is from equations that let the gap vary over the Fermi surface, and follow the density of states away from the Fermi level.", "A transition temperature of zero means that none was found down to 0.1 K.", "It's in PBEsol since we don't run r²SCAN's linear response with spin–orbit coupling."], "caution": "Some of these results are doubtful; see the notes after them.", "values": {"electron_phonon_coupling_lambda": 0.36, "lambda_by_the_element_that_moves": {"Zr": 0.09, "Pt": 0.18, "Ga": 0.08}, "three_lowest_branches_share_of_lambda_percent": 17, "most_strongly_coupled_share_of_the_zone_that_gives_half_of_lambda_percent": 28, "superconducting_temperature_K": 0.0, "superconducting_temperature_at_other_mu_star_K": {"0.10": 0.29, "0.16": 0}, "superconducting_temperature_anisotropic_K": 0.11, "sommerfeld_coefficient_with_phonon_enhancement_mJ_per_K2_per_mol_of_formula_units": 3.2, "states_of_both_spins_at_fermi_level_per_eV_per_atom": 0.33, "plasma_energy_eV": 1.6, "root_mean_square_fermi_speed_1e6_m_per_s": 0.22, "coupling_weighted_logarithmic_mean_phonon_energy_meV": 13, "coupling_weighted_root_mean_square_phonon_energy_meV": 15, "lambda_times_mean_square_phonon_energy_meV2": 81, "phonon_energy_below_which_half_of_lambda_lies_meV": 13, "highest_phonon_energy_meV": 30}, "structure": {"cell": {"a": 7.156, "c": 7.122}, "sites": [["Zr", "6h", 0.0219, 0.4087, 0.25], ["Pt", "2b", 0, 0, 0.25], ["Pt", "4f", "1/3", "2/3", 0.5316], ["Ga", "6g", 0.7332, 0, 0]], "relaxed_in": "r²SCAN", "starting_structure": "a calculated one from the Materials Project"}, "ground_state": {"method": "r²SCAN", "program": "dft", "energy_above_hull_meV_per_atom": 0, "magnetic_order": "none"}, "notes_on_the_results": {"notes": ["The values aren't for the structure given, but for the one to which it relaxes again in PBEsol without spin–orbit coupling, where its volume is 2.0% smaller.", "The density of states is averaged over much less than 0.1 eV, and a mean over that range differs from it.", "With an eighth of the points on the mesh for the Fermi surface, λ comes out within 1%. The full mesh's density of states is within 3% of the converged one. The phonons' own mesh wasn't refined.", "The remaining notes are on the crystal's structure and ground state.", "Spin–orbit coupling takes the ground state's density of states at the Fermi level from 0.36 to 0.27 per eV per atom."]}, "run_times": {"this_property": ["PBEsol single point, 2 runs (18 atoms): 24 s (4×4×4 k-mesh) and 58 s (7×7×7 k-mesh) on 4 vCPUs (Intel Xeon).", "PBEsol relaxation (18 atoms, 162 k-points, 6 steps): 30 s on 16 vCPUs (Intel Xeon).", "PBEsol+SOC DFPT electron–phonon coupling with its ground state, Boltzmann resistivity and Eliashberg equations (18 atoms, 4×4×4 k-mesh, 2×2×2 q-mesh, 12×12×12 fine k- and q-mesh): 1.7 h on 60 vCPUs (Intel Xeon).", "Together these used 100 vCPU-hours."]}}